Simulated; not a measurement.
{"property": "core-level binding energies and their shifts (XPS)", "surface": "hydroxylated α-Al₂O₃(0001), with 15.3 bridging OH per nm²", "species": "What this step leaves on the surface.", "step": "Neutral ligand's displacement, on hydroxylated α-Al₂O₃(0001), with 15.3 bridging OH per nm²: a surface O displaces CO from Ru(chd)(CO)₃", "equation": "Ru(chd)(CO)₃ → Ru(chd)(CO)₂* + CO", "notation": "A star marks what is bound to the surface. chd is 1,3-cyclohexadiene and CO is carbonyl.", "molecules": ["Ru(chd)(CO)₃, tricarbonyl(1,3-cyclohexadiene)ruthenium", "CO, carbon monoxide"], "structure_from": "r²SCAN+rVV10 in our DFT code relaxed it, after a search with a learned potential. In that functional the step's energy is +0.58 eV, where a negative one is downhill. That doesn't show that the step occurs, and the product may have lower forms.", "series": ["Core levels after a step on several surfaces: a surface X displaces CO from Ru(chd)(CO)₃, changing the surface", "Core levels after a step on hydroxylated α-Al₂O₃(0001), with 15.3 bridging OH per nm²: a surface O displaces CO from a precursor of Ru, changing the rest of the precursor"], "slab": "The slab was cut from the bulk crystal, with 4 Al–O₃–Al layers, of which the lowest is held. Each outer Al was replaced by three H. Its back is bare and relaxed. Here its cell has 49 Al, 86 O, 29 H, Ru and 8 C in all, on 1.37 nm², which makes 0.73 of the added species per nm².", "definition": "A binding energy is the energy that takes one electron out of that atom's core shell, with the other electrons relaxed and the nuclei held, as in the main line of an X-ray photoelectron spectrum (XPS). It counts from the clean face's vacuum level, with the substrate's own lines held where they are on the clean face, as spectra are aligned in practice. A measured spectrum counts from the sample's Fermi level, and so lies several eV lower, so it's the distances between the lines here, the substrate's included, that compare with one. A shift is this line less the other, so that a positive one is a higher binding energy. Its initial-state part is the change in the depth of the shell's Kohn–Sham level without a hole, and its final-state part is the rest, which is negative where the hole is better screened. Satellites, multiplets and vibrations are left out.", "method": "Plane-wave PAW DFT in VASP 6.6.1, in r²SCAN, HSE06 and PBEsol, all on that one structure, with a cutoff of 450 eV, real-space projectors, Gaussian smearing of 0.05 eV, the Γ point, and the Coulomb kernel cut off across the vacuum. The PAW files are Al_GW, O, H, Ru and C. Each energy is the difference of two self-consistent total energies, with and without the hole (ΔSCF). The hole is spherical and has no spin, and the rest of the core is frozen. The runs have no spin. The electron leaves the slab. Our own classical correction turns the thin slab, with a hole in every cell, into a thick solid with one hole. It treats the hole as a charge in a layered dielectric (after Komsa and Pasquarello, Phys. Rev. Lett. 110, 095505, 2013), whose permittivity is the slab's own answer to a field in r²SCAN. With a hole the bands' fillings are held, with few or no empty bands, so VASP's warnings of too few bands and of their order are expected. The energy is minimised until a step gains under 3 meV, or for at most 16 steps (twice, if those still gain over 30), in PBEsol from the ground state's orbitals, and then in each other functional from the last one's. That aims at the state which grows out of the ground state, though where the hole pulls an empty level down, electrons can drift into it. Charges are Bader's, from critic2, and count the hole's own. They're only a rough guide to a shift, since a hole makes its atom's basin swell, and the border between two atoms of one element moves easily. So a species' gain of Bader electrons overstates what the hole draws from the slab, most of all where its atom is bonded to the surface. A bond here is a distance within about 0.4 Å of the sum of two covalent radii.", "scale": "The calculation gives only differences, so each functional is made to match one measured line of each element, which no shift depends on: Ru 3d5/2 at 280 eV from the Fermi level in ruthenium (as given by the X-Ray Data Booklet), with HSE06 made to match r²SCAN on RuCp2 gas instead; O 1s at 539.9 eV in H2O gas (as given by Ozaki et al., 2016); C 1s at 290.84 eV in CH4 gas (as given by Wang and Chong, 2025); Al 2p3/2 at 72.7 eV from the Fermi level in aluminium (as given by Preobrajenski et al., 2021), with HSE06 made to match r²SCAN on AlCl3 gas instead. ", "known_errors": "Our lab check was on OH, water and small molecules on oxides, half of them on TiO₂. r²SCAN missed 14 measured shifts between two lines of one element in one sample by 0.30 eV on average, or 11% of their mean size (HSE06 by 0.31 eV and PBEsol by 0.29 eV), and by 1.1 at most, and had the right sign in 14 of the 14 of 0.2 eV or more. It missed 4 distances between lines of unlike elements by 0.34 eV on average, or 0.16% (HSE06 by 0.26 eV and PBEsol by 0.53 eV), and by 0.5 at most. That met our own marks. It had no case like this one, with such a species on this sort of substrate, so these values' errors may be larger. A transition metal's own line in a compound is less sure: r²SCAN missed 6 measured shifts of Ti, Cr, Fe and Co between gases by 0.45 eV on average, or 18% (HSE06 by 0.30 eV). The scale of Ru and Al is set in a metallic crystal, and carries over to other materials less well. On such scales r²SCAN's binding energies of gases were off from measurements by -0.1 to +0.1 eV for Sn, -1.2 to -0.3 eV for Ti, -1.1 to -0.3 eV for Cr, +0.3 to +0.4 eV for Fe and +0.2 to +0.9 eV for Co (at most 0.3%), and no other element was tested. A distance between such a line and another element's has that error too, and shifts between like compounds should be surer. On the molecules by which we chose the PAW files, r²SCAN's shifts differed on average from those of all-electron PySCF, whose whole core relaxes, by 0.34 eV for Ru (5%; 3 molecules; 0.07 eV in the final-state part alone), 0.03 eV for O (2%; 8 molecules; 0.05 eV in the final-state part alone), 0.05 eV for C (1%; 10 molecules; 0.03 eV in the final-state part alone) and 0.15 eV for Al (6%; 6 molecules; 0.09 eV in the final-state part alone). In tests on a few insulators and semiconductors, a line moved by 0.03 eV on average and 0.16 at most with the holes twice as far apart, at the same coverage (21 holes, in PBEsol); by 0.03 eV on average and 0.10 at most with a thicker slab (9 holes, in PBEsol); by 0.01 eV on average and 0.08 at most with a finer k-mesh (15 holes, in PBEsol); by 0.03 eV on average and 0.13 at most with a cutoff of 600 eV and exact projectors (9 holes, in r²SCAN). Between our thin slabs of one compound, the distance of the substrate's own lines from each other varies by up to about 0.4 eV (0.7 in SrTiO₃). No shift of a surface species from a free molecule was checked against measurements, and such a one also has the error of the face's vacuum level. The lines are for this coverage, and include the field of the species in the other cells. In three PBEsol tests outside metals, a quarter of the coverage moved a line by 0.14 to 0.37 eV, or 14 to 27% of the species' change to the vacuum level. A line also depends on its structure: bonds 0.02 Å shorter moved one molecule's Hf 4f by 0.22 eV.", "substrate": {"about": "Its own lines are of a hole on one atom near the clean slab's middle, which is only 4 Å under its outermost atoms, moved by their initial-state shifts to the mean of that element's atoms there.", "binding_energy_eV": {"Al 2p3/2": {"r²SCAN": 77.52, "HSE06": 77.42, "PBEsol": 77.28}, "O 1s": {"r²SCAN": 534.24, "HSE06": 534.16, "PBEsol": 534.34}}, "standard_deviation_of_those_atoms'_levels_in_r²SCAN_eV": {"Al": 0.13, "O": 0.04}, "electronic_permittivity_in_the_slab's_middle_in_r²SCAN": 3.1, "change_of_the_vacuum_level_from_the_clean_face's_in_r²SCAN_eV": 0.42}, "lines": [{"line": "Ru 3d5/2", "atom": "Ru1", "which_is": "Ru in C8H8O2Ru, bonded to 6 C, and to O of the surface", "atoms_like_it_with_itself": 1, "bond_lengths_ang": {"C": [1.87, 1.88, 2.13, 2.19, 2.23, 2.25], "surface O": [2.38]}, "height_over_the_clean_face's_outermost_heavy_atom_ang": 2.5, "binding_energy_eV": {"r²SCAN": 285.5, "HSE06": 285.4, "PBEsol": 285.33}, "shifts": [{"from": "free Ru(chd)(CO)3's Ru bonded to 7 C", "eV": {"r²SCAN": -1.91, "HSE06": -1.87, "PBEsol": -1.9}, "initial-state_part_in_r²SCAN_eV": -1.25, "final-state_part_in_r²SCAN_eV": -0.66}], "in_r²SCAN": {"bader_charge_without_and_with_the_hole_e": [0.74, 0.42], "species'_gain_of_bader_electrons_with_the_hole": 0.15, "correction_for_the_hole's_images_already_included_eV": 2.64}}, {"line": "O 1s", "atom": "O2", "which_is": "O in C8H8O2Ru, bonded to C", "atoms_like_it_with_itself": 2, "bond_lengths_ang": {"C": [1.16]}, "height_over_the_clean_face's_outermost_heavy_atom_ang": 2.8, "binding_energy_eV": {"r²SCAN": 537.34, "HSE06": 537.42, "PBEsol": 537.32}, "shifts": [{"from": "the substrate's own line", "eV": {"r²SCAN": 3.1, "HSE06": 3.26, "PBEsol": 2.98}, "initial-state_part_in_r²SCAN_eV": 3.18, "final-state_part_in_r²SCAN_eV": -0.08}, {"from": "free Ru(chd)(CO)3's O bonded to C", "eV": {"r²SCAN": -1.84, "HSE06": -1.83, "PBEsol": -1.87}, "initial-state_part_in_r²SCAN_eV": -1.02, "final-state_part_in_r²SCAN_eV": -0.82}], "in_r²SCAN": {"bader_charge_without_and_with_the_hole_e": [-1.17, -0.7], "species'_gain_of_bader_electrons_with_the_hole": 0.12, "correction_for_the_hole's_images_already_included_eV": 2.62}}, {"line": "C 1s", "atom": "C3", "which_is": "C in C8H8O2Ru, bonded to O and Ru", "atoms_like_it_with_itself": 2, "bond_lengths_ang": {"O": [1.16], "Ru": [1.88]}, "height_over_the_clean_face's_outermost_heavy_atom_ang": 2.6, "binding_energy_eV": {"r²SCAN": 291.13, "HSE06": 291.59, "PBEsol": 291.11}, "shifts": [{"from": "free Ru(chd)(CO)3's C bonded to O and Ru", "eV": {"r²SCAN": -1.92, "HSE06": -1.88, "PBEsol": -1.93}, "initial-state_part_in_r²SCAN_eV": -1.06, "final-state_part_in_r²SCAN_eV": -0.86}], "in_r²SCAN": {"bader_charge_without_and_with_the_hole_e": [0.91, 0.35], "species'_gain_of_bader_electrons_with_the_hole": 0.14, "correction_for_the_hole's_images_already_included_eV": 2.61}}, {"line": "C 1s", "atom": "C4", "which_is": "C in C8H8O2Ru, bonded to H, 2 C and Ru", "atoms_like_it_with_itself": 2, "bond_lengths_ang": {"H": [1.09], "C": [1.43, 1.52], "Ru": [2.25]}, "height_over_the_clean_face's_outermost_heavy_atom_ang": 2.9, "binding_energy_eV": {"r²SCAN": 288.51, "HSE06": 288.52, "PBEsol": 288.67}, "shifts": [{"from": "free Ru(chd)(CO)3's C bonded to H, 2 C and Ru (the mean of 2 such atoms, at 290.13 eV in r²SCAN)", "eV": {"r²SCAN": -1.62, "HSE06": -1.62, "PBEsol": -1.63}, "initial-state_part_in_r²SCAN_eV": -0.79, "final-state_part_in_r²SCAN_eV": -0.83}], "in_r²SCAN": {"bader_charge_without_and_with_the_hole_e": [-0.1, -1.16], "species'_gain_of_bader_electrons_with_the_hole": 0.11, "range_of_the_like_atoms'_initial-state_shifts_from_this_one_eV": [0.0, 0.14], "correction_for_the_hole's_images_already_included_eV": 2.62}}, {"line": "C 1s", "atom": "C5", "which_is": "C in C8H8O2Ru, bonded to H, 2 C and Ru", "atoms_like_it_with_itself": 2, "bond_lengths_ang": {"H": [1.08], "C": [1.41, 1.45], "Ru": [2.19]}, "height_over_the_clean_face's_outermost_heavy_atom_ang": 3.7, "binding_energy_eV": {"r²SCAN": 289.29, "HSE06": 289.32, "PBEsol": 289.37}, "shifts": [{"from": "free Ru(chd)(CO)3's C bonded to H, 2 C and Ru (the mean of 2 such atoms, at 290.91 eV in r²SCAN)", "eV": {"r²SCAN": -1.62, "HSE06": -1.62, "PBEsol": -1.61}, "initial-state_part_in_r²SCAN_eV": -0.78, "final-state_part_in_r²SCAN_eV": -0.84}], "in_r²SCAN": {"bader_charge_without_and_with_the_hole_e": [-0.18, -1.23], "species'_gain_of_bader_electrons_with_the_hole": 0.12, "range_of_the_like_atoms'_initial-state_shifts_from_this_one_eV": [0.0, 0.06], "correction_for_the_hole's_images_already_included_eV": 2.66}}, {"line": "C 1s", "atom": "C6", "which_is": "C in C8H8O2Ru, bonded to 2 H and 2 C", "atoms_like_it_with_itself": 2, "bond_lengths_ang": {"H": [1.09, 1.1], "C": [1.52, 1.54]}, "height_over_the_clean_face's_outermost_heavy_atom_ang": 5.2, "binding_energy_eV": {"r²SCAN": 289.23, "HSE06": 289.22, "PBEsol": 289.28}, "shifts": [{"from": "free Ru(chd)(CO)3's C bonded to 2 H and 2 C", "eV": {"r²SCAN": -1.37, "HSE06": -1.36, "PBEsol": -1.38}, "initial-state_part_in_r²SCAN_eV": -0.72, "final-state_part_in_r²SCAN_eV": -0.65}], "in_r²SCAN": {"bader_charge_without_and_with_the_hole_e": [0.06, -1.05], "species'_gain_of_bader_electrons_with_the_hole": 0.11, "range_of_the_like_atoms'_initial-state_shifts_from_this_one_eV": [0.0, 0.06], "correction_for_the_hole's_images_already_included_eV": 2.83}}, {"line": "O 1s", "atom": "O7", "which_is": "surface O bonded to H and 2 Al, and to Ru of the species", "atoms_like_it_with_itself": 1, "bond_lengths_ang": {"H": [0.98], "Al": [1.87, 2.05], "species Ru": [2.38]}, "hydrogen_bonds": ["donated to O, 2.05 Å from the H", "donated to O, 2.09 Å from the H"], "height_over_the_clean_face's_outermost_heavy_atom_ang": 0.1, "binding_energy_eV": {"r²SCAN": 535.61, "HSE06": 535.54, "PBEsol": 535.64}, "shifts": [{"from": "the substrate's own line", "eV": {"r²SCAN": 1.37, "HSE06": 1.38, "PBEsol": 1.3}, "initial-state_part_in_r²SCAN_eV": 1.25, "final-state_part_in_r²SCAN_eV": 0.12}], "in_r²SCAN": {"bader_charge_without_and_with_the_hole_e": [-1.45, -0.92], "correction_for_the_hole's_images_already_included_eV": 2.37}}], "agreement_of_the_functionals": {"shifts_whose_sign_they_agree_on": 8, "shifts_whose_sign_they_disagree_on": 0, "their_mean_span": "0.06 eV, or 4% of the shifts' mean size"}, "clean_face's_top_atoms'_binding_energies_in_r²SCAN_eV": ["O bonded to H and 2 Al, 0.0 Å deep: 535.89", "O bonded to 4 Al, 2.2 Å deep: 534.48"], "structure": {"about": "In Å, with z along the outward normal. The atoms with lines are numbered, and the rest of the species and the slab's nearest atoms follow.", "cell_ang": [[12.576, 0.0, 0.0], [-6.288, 10.891, 0.0], [0.0, 0.0, 23.0]], "atoms": ["Ru1 0.00 0.00 0.00", "O2 -2.36 -1.86 0.33", "C3 -1.48 -1.15 0.10", "C4 1.45 1.66 0.45", "C5 -0.83 1.61 1.23", "C6 1.01 0.76 2.76", "O7 0.15 0.15 -2.37", "C 2.05 1.38 1.82", "C 0.13 2.20 0.38", "C -0.30 0.53 2.03", "H 0.84 1.39 3.64", "H 1.37 -0.20 3.14", "H 2.44 2.32 2.24", "H 2.92 0.72 1.71", "H 2.16 1.97 -0.31", "H -0.17 2.94 -0.35", "H -1.87 1.91 1.20", "H -1.03 -0.04 2.59", "C 1.27 -1.33 0.33", "O 2.04 -2.09 0.76", "H 0.92 0.76 -2.44", "Al 0.52 -1.37 -3.38", "H -1.22 1.90 -1.65", "H 1.35 3.13 -1.67", "Al -1.29 0.70 -3.73", "H -2.30 0.01 -1.64", "H 2.29 -1.72 -1.66", "H 3.28 0.33 -1.65", "O 1.16 2.83 -2.56", "O -1.52 2.17 -2.52", "O -2.44 -0.26 -2.55", "O -0.85 -0.89 -4.62", "H -0.24 -2.76 -1.66", "O 2.97 0.62 -2.51", "O 1.64 -0.41 -4.63", "O -0.61 -2.49 -2.50", "O 2.07 -1.86 -2.58", "O -0.09 1.84 -4.63", "H -2.73 -2.34 -2.44", "O -0.79 4.82 -2.47", "O 3.70 3.27 -2.48", "Al -0.38 3.31 -3.39", "H -4.71 -1.22 -1.66", "O -3.49 -2.95 -2.49"]}, "run_times": ["the ground state of a slab in VASP, in PBEsol and then r²SCAN and then HSE06, with its answer to a field (173 atoms): 1,295 s on 16 vCPUs (AMD EPYC).", "a core hole of a slab in VASP, in PBEsol and then r²SCAN and then HSE06, 7 runs (173 atoms): 871 to 1,728 s each on 16 vCPUs (AMD EPYC, Intel Xeon)."]}